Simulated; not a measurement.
{"formula": "Cs2Pd3Se4", "space_group": "Fmmm", "property": "phonon spectrum", "method": {"name": "harmonic phonons by finite displacements in r²SCAN+rVV10", "program": "The DFT code for the forces and phonopy 4.13 for the interpolation, with our own scripts for the force constants and sums", "known_error": "In our tests of r²SCAN on insulators without moments, the highest optical frequency at Γ, without any longitudinal shift, was typically 1.3% from the measured one (91 crystals) and the entropy at 298 K 1.2% (62), with nine in ten within about 6 and 4%, but one soft polar mode was 30% too low."}, "notes": ["The force constants are from frozen waves at 5 distinct wavevectors, on a superlattice that is at least 12 Å across.", "The LO–TO splitting is from Born charges and ε∞ found by perturbation theory with r²SCAN.", "The sums over the modes are given whether or not the crystal survives to each temperature, and leave out anharmonicity and thermal expansion.", "An instability between the calculated wavevectors could be missed, as could a weak one to a uniform strain.", "The Debye temperature is that of a Debye spectrum with the same mean frequency, and can lie far from the usual one, which rests on the sound waves.", "The dispersion's lines are in the reciprocal axes of the conventional cell, and run from Γ up to the wave that doubles the primitive cell. A point with * is interpolated, which is least sure for the lowest branches, and can make a real mode imaginary. At ζ = 0 the longitudinal modes have their shift for that direction.", "Wavevectors q are in the reciprocal axes of the conventional cell. After ≡ comes the shortest equivalent one.", "The remaining notes are on the crystal's structure and ground state.", "The gap in r²SCAN+rVV10 is typically 20 to 30% too narrow, by our tests."], "values": {"has_imaginary_modes": false, "highest_frequency_cm-1": 251, "optical_frequencies_at_gamma_cm-1": [55, 55, 62, 63, 64, 72, 82, 94, 95, 116, 116, 128, 149, 150, 170, 171, 180, 201, 202, 217, 220, 231, 233, 249], "frequencies_at_zone_boundary_cm-1": {"q = (0, 0, 1)": [16, 22, 36, 51, 54, 57, 63, 67, 71, 82, 94, 96, 116, 117, 130, 149, 150, 170, 171, 180, 201, 202, 217, 224, 232, 234, 251], "q = (0, 1, 0)": [40, 45, 50, 51, 55, 61, 61, 62, 64, 81, 89, 91, 95, 95, 125, 152, 165, 176, 176, 190, 203, 203, 212, 214, 233, 243, 247], "q = (1, 0, 0) ≡ (0, 1, 1)": [40, 45, 50, 52, 54, 55, 57, 61, 64, 79, 88, 92, 95, 96, 124, 152, 166, 176, 176, 191, 203, 203, 211, 215, 234, 240, 246], "q = (1/2, 1/2, 1/2)": [41, 45, 47, 53, 54, 56, 60, 63, 64, 81, 88, 91, 95, 96, 121, 152, 168, 173, 177, 193, 201, 204, 211, 215, 232, 242, 247]}, "dispersion_cm-1": {"(ζ, 0, 0)": {"ζ = 0": [0, 0, 0, 55, 55, 62, 63, 72, 72, 82, 94, 95, 116, 116, 128, 149, 150, 170, 171, 180, 201, 202, 217, 220, 231, 237, 249], "ζ = 1/2*": [33, 38, 48, 54, 56, 61, 61, 63, 66, 72, 87, 91, 94, 109, 113, 155, 166, 173, 179, 190, 203, 204, 210, 215, 232, 243, 246], "ζ = 1": [40, 45, 50, 52, 54, 55, 57, 61, 64, 79, 88, 92, 95, 96, 124, 152, 166, 176, 176, 191, 203, 203, 211, 215, 234, 240, 246]}, "(0, ζ, 0)": {"ζ = 0": [0, 0, 0, 55, 55, 62, 63, 64, 80, 82, 94, 95, 116, 116, 128, 149, 150, 170, 171, 180, 201, 202, 217, 220, 233, 235, 249], "ζ = 1/2*": [20, 22, 45, 48, 58, 61, 62, 62, 74, 84, 85, 93, 109, 110, 126, 150, 157, 173, 178, 180, 202, 206, 211, 218, 233, 239, 249], "ζ = 1": [40, 45, 50, 51, 55, 61, 61, 62, 64, 81, 89, 91, 95, 95, 125, 152, 165, 176, 176, 190, 203, 203, 212, 214, 233, 243, 247]}, "(0, 0, ζ)": {"ζ = 0": [0, 0, 0, 55, 62, 63, 64, 66, 72, 82, 94, 95, 116, 116, 128, 149, 150, 170, 171, 180, 201, 202, 217, 224, 231, 233, 249], "ζ = 1/2*": [11, 15, 24, 55, 56, 58, 66, 69, 70, 82, 94, 95, 116, 117, 129, 149, 150, 170, 171, 180, 201, 202, 217, 224, 232, 233, 250], "ζ = 1": [16, 22, 36, 51, 54, 57, 63, 67, 71, 82, 94, 96, 116, 117, 130, 149, 150, 170, 171, 180, 201, 202, 217, 224, 232, 234, 251]}}, "density_of_states": {"bin_width_cm-1": 20, "percent_of_modes": [1, 5, 16, 14, 11, 6, 2, 5, 11, 3, 14, 6, 6]}, "mean_frequency_cm-1": 128, "mean_frequency_by_element_cm-1": {"Cs": 57, "Pd": 145, "Se": 151}, "debye_temperature_of_the_mean_frequency_K": 246, "widest_gap_cm-1": 19, "branch_groups": [{"branches": 15, "range_cm-1": [0, 130], "kinetic_energy_percent": {"Cs": 40, "Pd": 34, "Se": 26}}, {"branches": 9, "range_cm-1": [149, 224], "kinetic_energy_percent": {"Se": 78, "Pd": 22}}, {"branches": 3, "range_cm-1": [231, 251], "kinetic_energy_percent": {"Pd": 67, "Se": 33}}], "zero_point_energy_meV_per_atom": 23.8, "vibrational_free_energy_meV_per_atom": {"50 K": 22, "100 K": 16, "200 K": -11, "298 K": -50, "600 K": -211, "1000 K": -484}, "vibrational_entropy_J_per_K_mol_atoms": {"50 K": 7.8, "100 K": 18.2, "200 K": 32.7, "298 K": 42.1, "600 K": 59.1, "1000 K": 71.8}, "isochoric_heat_capacity_J_per_K_mol_atoms": {"50 K": 11.2, "100 K": 18.4, "200 K": 22.9, "298 K": 24.0, "600 K": 24.7, "1000 K": 24.9}, "isochoric_specific_heat_at_298_K_J_per_g_K": 0.239, "mean_on_site_force_constant_N_per_m": {"Cs": 27, "Pd": 165, "Se": 124}, "rms_displacement_along_one_axis_at_298_K_Å": {"Cs": 0.156, "Pd": 0.13, "Se": 0.137}, "rms_displacement_along_one_axis_at_0_K_Å": {"Cs": 0.049, "Pd": 0.041, "Se": 0.045}, "rms_displacement_by_axis_at_298_K_Å": {"Cs": {"a": 0.15, "b": 0.145, "c": 0.173}, "Pd": {"a": 0.119, "b": 0.108, "c": 0.158}, "Se": {"a": 0.133, "b": 0.12, "c": 0.155}}}, "structure": {"cell": {"a": 6.489, "b": 11.108, "c": 14.085}, "sites": [["Cs", "8i", 0, 0, 0.346], ["Pd", "4a", 0, 0, 0], ["Pd", "8e", 0.25, 0.25, 0], ["Se", "16m", 0, 0.1677, 0.1152]], "relaxed_in": "r²SCAN+rVV10", "starting_structure": "a calculated one from the Materials Project"}, "ground_state": {"method": "r²SCAN+rVV10", "program": "dft", "energy_above_hull_meV_per_atom": 0, "magnetic_order": "none"}, "notes_on_the_results": {"notes": ["The optical frequencies at Γ are without the shift of the longitudinal modes, which takes none above the highest.", "The zone's boundary is listed only where a wave doubles the cell. The softest mode there has 41% of its kinetic energy on Pd, 40% on Se and 19% on Cs, and moves the atoms mostly along a.", "The remaining notes are on the crystal's structure and ground state.", "An estimate puts this formula's other structure higher. It rests on a stored DFT result in the DFT code's r²SCAN, shifted by a fit to the scale of the DFT code's r²SCAN+rVV10. Only the shift depends on a structure that a learned potential relaxed."]}, "run_times": {"this_property": ["r²SCAN+rVV10 single point (9 atoms, 128 k-points): 24 s on 4 vCPUs (AMD EPYC).", "r²SCAN+rVV10 single point, 43 runs: from 13 s (9 atoms, 128 k-points) to 40 s (18 atoms, 64 k-points) on 16 vCPUs, summing to 19 min.", "r²SCAN DFPT permittivity and Born charges with their ground state (9 atoms, 5×5×5 k-mesh, further k-points of its own for the field's response): 19 s on 16 vCPUs (AMD EPYC).", "phonopy, phonon spectrum and thermal properties from given force constants (9 atoms): 3 s on 4 vCPUs (AMD EPYC).", "phonopy, phonon density of states from given force constants (9 atoms): 2 s on 4 vCPUs (AMD EPYC).", "phonopy, phonon dispersion from given force constants (9 atoms): 2 s on 4 vCPUs (AMD EPYC).", "Together these used 5.2 vCPU-hours."]}}